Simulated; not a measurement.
{"material": "amorphous SiO₂/largely crystalline HfO₂ with an oxide layer of 75% V and 25% Sc", "family": "dipole layers between amorphous silica and largely crystalline hafnia", "design": {"dopant": "V", "codopant": "Sc", "share": 25}, "added_cations_1e14_per_cm2": {"Sc": 1.81, "V": 5.44}, "method": "Learned potentials made this structure. NEP89 quenched the two films, and PET-MAD relaxed them, and then, with every mass set to 25 u, melted the middle of the stack at 5000 K, held it at 3200 K for 4.5 ps, cooled it to 1400 K in 9 ps and then to 100 K, and relaxed it. r²SCAN at 500 eV (PAW, Γ point, dipole correction) then relaxed it for up to 12 steps, towards 0.12 eV/Å. Atoms tagged 0 stayed where the potentials put them, and those tagged 2 moved as one body. The undoped stacks' and crystalline oxides' values were calculated beforehand in the DFT code, with the same PAW files. A threshold shift is the vacuum step of a blank, which is the same stack with a layer of HfO₂, less this stack's.", "check_against_measurements": "This method missed its check: for six elements, differences between mean shifts were 0.32 V off, where 0.25 was allowed and predicting no change gives 0.44. That supports a large change's direction, and not its size. The other quantities are unchecked. Measured with Sc alone, in other stacks: −0.05 V for a whole film of its oxide, with fixed charge taken out (Adachi et al., ECS Transactions 11(4), 157, 2007). No measured shift was compared for V.", "limits": "There is no silicon channel, gate metal or fixed charge, and the layer was put at the interface by hand. The potentials have no explicit long-range electrostatics. PET-MAD's energies favour large dipoles more than r²SCAN's do, so it probably exaggerates differences between layers. The slab's free faces can set its gap. The melt's height is fixed by an assumed volume for each oxide, which the added thickness mostly repeats.", "note": "This is one small glass. Its step scatters from glass to glass by 0.6 to 1.2 V, depending on the layer, so only the mean of many is a prediction. A state's shares are as the DFT code divides it among the atoms, and another division would give other shares.", "zero_of_the_shifts": "The blank only adds HfO₂ to HfO₂, which should shift nothing, yet its vacuum step lies 0.26 ± 0.05 V from that of the stack with no layer, for an unknown cause. So the zero of these shifts is unsure by about that much, and those from the blank were mostly more negative than the measured ones. This layer's mean shift is negative from the blank and positive from the stack with no layer, so the calculation doesn't show which way it moves a threshold.", "threshold_shift_of_all_cells_V": {"mean": -0.127, "standard_error": 0.072, "cells": 121, "mean_from_the_stack_with_no_layer": 0.141}, "r2SCAN": {"vacuum_step_hafnia_less_silica_eV": -0.368, "slab_gap_eV": 1.895, "highest_filled_state_shares": {"O": 0.96, "Si": 0.0, "Hf": 0.04, "V": 0.0, "Sc": 0.0}, "lowest_empty_state_shares": {"O": 0.24, "Si": 0.01, "Hf": 0.02, "V": 0.73, "Sc": 0.0}, "threshold_shift_V": -1.559, "largest_force_left_eV_per_angstrom": 0.706, "dopants": {"Sc": {"effective_coordination_number": 5.19, "oxygen_bond_angstrom": 2.067, "share_of_its_oxygens_on_Si": 0.27, "share_of_its_oxygens_on_Hf": 0.55}, "V": {"effective_coordination_number": 3.98, "oxygen_bond_angstrom": 1.719, "share_of_its_oxygens_on_Si": 0.25, "share_of_its_oxygens_on_Hf": 0.5}}, "Si_O_Si_bridges": 44, "oxygens_on_one_Si": 8, "O_O_bonds": 0}, "structure_from_the_learned_potentials": {"cell_angstrom": [10.5, 10.5, 30.0], "elements": "O O O O Si O O Si Si Si O O Si O O O O Si Si O O O O O Si Si O Si O O O O O Si Si Si O Si Si Si Si O O O O O O Si O O O O O O O O O O Si Si Si O O Si O O Si O O O Si O O O O O Hf O O Hf O O O O Hf O O O O O O O Hf O Hf O Hf O O Hf O O Hf Hf Hf Hf O Hf Hf O O Hf O O Hf O O O O O O Hf Hf O Hf O O O O O Hf Hf Hf O O Hf O Hf O O Hf O O O O O O V O V O O O O O O O O O Sc V V V O Sc V O O O O", "tags": "10110100000110001001000101100101011111111000110110010101111011101001000121111222212212211111221112221112111221121212212121112112121222221221122211111111111111111111111111", "positions_angstrom": [[2.696, 7.186, 9.994], [8.428, 9.501, 7.581], [1.342, 2.555, 9.676], [0.991, 5.664, 13.628], [6.46, 1.243, 6.104], [7.08, 6.515, 12.097], [7.334, 5.438, 5.821], [0.918, 10.482, 6.619], [5.293, 10.36, 8.349], [8.407, 6.592, 6.28], [3.147, 2.494, 6.187], [9.496, 8.454, 16.941], [6.567, 7.845, 11.295], [2.041, 4.934, 6.158], [6.105, 4.55, 8.071], [6.341, 0.931, 7.697], [5.265, 10.424, 9.949], [0.314, 2.493, 8.431], [7.405, 8.448, 8.276], [1.905, 9.992, 10.148], [0.814, 1.424, 7.341], [8.409, 8.034, 5.449], [5.873, 8.886, 7.888], [4.608, 5.25, 10.208], [0.693, 5.272, 7.025], [5.332, 10.368, 11.582], [5.606, 1.386, 12.131], [3.574, 0.929, 6.233], [9.287, 2.164, 8.824], [5.418, 2.862, 9.973], [3.861, 0.274, 7.708], [3.856, 9.894, 12.059], [2.281, 0.068, 5.72], [0.546, 9.521, 9.402], [0.582, 5.467, 17.147], [1.477, 5.282, 12.153], [3.028, 5.868, 12.17], [1.151, 6.793, 9.717], [9.145, 1.365, 10.239], [7.338, 5.099, 12.92], [2.354, 10.284, 11.673], [7.872, 6.982, 7.772], [10.147, 10.115, 5.67], [5.003, 0.852, 5.434], [6.469, 9.297, 12.066], [0.152, 8.033, 9.854], [0.218, 3.897, 7.69], [6.411, 2.47, 11.211], [2.184, 1.36, 11.904], [9.927, 5.966, 6.254], [1.153, 6.205, 8.253], [4.98, 7.574, 11.077], [7.592, 0.254, 5.444], [0.734, 6.433, 18.449], [3.555, 4.084, 8.198], [7.626, 1.521, 10.678], [9.516, 0.657, 17.062], [6.971, 3.807, 11.95], [1.139, 2.394, 11.282], [6.264, 4.364, 6.439], [3.848, 6.482, 10.874], [9.777, 10.407, 9.895], [0.651, 5.772, 10.87], [4.898, 4.13, 9.112], [10.075, 1.98, 11.437], [6.743, 2.852, 5.99], [3.355, 4.049, 6.572], [1.53, 3.695, 12.103], [0.94, 9.397, 7.822], [4.732, 4.597, 5.884], [8.635, 9.6, 5.972], [7.373, 8.196, 9.912], [4.54, 9.606, 22.75], [1.19, 1.598, 18.487], [3.345, 6.063, 18.931], [5.101, 4.424, 16.877], [5.645, 0.372, 16.474], [7.309, 0.86, 24.51], [2.011, 9.604, 22.544], [0.769, 2.606, 24.132], [7.308, 7.862, 24.522], [8.427, 0.922, 20.865], [7.308, 4.355, 24.516], [4.865, 4.36, 24.558], [4.513, 1.022, 19.302], [4.865, 7.854, 24.561], [4.544, 2.608, 22.745], [8.392, 7.8, 20.853], [8.788, 2.716, 19.12], [0.656, 9.596, 18.741], [5.905, 4.356, 20.663], [3.39, 2.766, 19.084], [6.014, 2.607, 24.139], [9.787, 9.606, 22.753], [4.681, 4.384, 19.045], [3.174, 7.796, 20.841], [7.09, 2.614, 20.466], [4.867, 0.859, 24.561], [7.26, 6.115, 22.561], [6.012, 9.606, 24.142], [8.395, 4.365, 20.927], [0.659, 7.815, 20.603], [9.816, 0.772, 19.181], [0.763, 6.107, 24.135], [1.882, 2.519, 20.375], [1.798, 9.536, 20.49], [0.614, 0.808, 20.771], [3.426, 7.856, 23.03], [6.008, 6.107, 24.142], [9.915, 5.911, 16.062], [5.093, 8.02, 17.139], [8.673, 7.858, 23.043], [0.516, 4.278, 20.261], [7.258, 9.608, 22.557], [7.144, 6.15, 20.444], [4.542, 6.109, 22.742], [10.121, 4.36, 24.563], [8.607, 9.632, 19.094], [2.062, 7.86, 24.508], [5.875, 2.591, 18.827], [9.789, 6.11, 22.749], [1.89, 6.135, 20.355], [7.104, 9.718, 20.394], [3.154, 0.898, 20.896], [3.428, 4.358, 23.027], [5.964, 10.281, 18.478], [3.032, 4.406, 20.899], [2.015, 2.609, 22.544], [5.901, 0.892, 20.802], [2.062, 4.354, 24.501], [4.5, 7.739, 19.076], [3.43, 0.857, 23.027], [8.676, 4.359, 23.042], [10.122, 0.858, 24.561], [9.791, 2.61, 22.749], [0.767, 9.604, 24.134], [8.714, 5.857, 19.025], [8.679, 0.858, 23.039], [2.062, 0.855, 24.498], [3.275, 9.648, 19.032], [1.996, 0.028, 17.388], [2.012, 6.113, 22.548], [10.12, 7.855, 24.566], [7.264, 2.612, 22.555], [7.283, 9.831, 16.017], [5.862, 6.138, 18.896], [5.896, 8.073, 20.455], [8.957, 9.817, 16.186], [4.595, 9.77, 15.164], [9.746, 6.399, 14.41], [8.918, 5.138, 13.364], [1.472, 0.004, 15.401], [5.988, 2.165, 15.619], [0.623, 7.884, 14.635], [1.298, 9.52, 12.63], [8.59, 7.469, 14.354], [9.551, 10.016, 14.445], [3.984, 3.795, 14.533], [2.57, 8.575, 16.679], [9.775, 7.911, 19.09], [5.449, 3.796, 15.364], [9.54, 4.312, 19.298], [4.014, 8.3, 15.864], [10.328, 4.124, 17.746], [2.794, 5.409, 14.711], [0.671, 9.504, 14.274], [3.818, 0.88, 17.248], [6.495, 4.842, 14.303], [3.912, 6.996, 14.771], [1.944, 5.149, 16.407]]}, "structure_after_r2SCAN": {"cell_angstrom": [10.5, 10.5, 30.0], "elements": "O O O O Si O O Si Si Si O O Si O O O O Si Si O O O O O Si Si O Si O O O O O Si Si Si O Si Si Si Si O O O O O O Si O O O O O O O O O O Si Si Si O O Si O O Si O O O Si O O O O O Hf O O Hf O O O O Hf O O O O O O O Hf O Hf O Hf O O Hf O O Hf Hf Hf Hf O Hf Hf O O Hf O O Hf O O O O O O Hf Hf O Hf O O O O O Hf Hf Hf O O Hf O Hf O O Hf O O O O O O V O V O O O O O O O O O Sc V V V O Sc V O O O O", "tags": "10110100000110001001000101100101011111111000110110010101111011101001000121111222212212211111221112221112111221121212212121112112121222221221122211111111111111111111111111", "positions_angstrom": [[2.708, 7.226, 9.949], [8.428, 9.501, 7.581], [1.326, 2.587, 9.692], [0.898, 5.85, 13.516], [6.46, 1.243, 6.104], [7.057, 6.533, 12.034], [7.334, 5.438, 5.821], [0.918, 10.482, 6.619], [5.293, 10.36, 8.349], [8.407, 6.592, 6.28], [3.147, 2.494, 6.187], [9.231, 8.958, 16.958], [6.569, 7.886, 11.269], [2.041, 4.934, 6.158], [6.105, 4.55, 8.071], [6.341, 0.931, 7.697], [5.275, 10.436, 9.944], [0.314, 2.493, 8.431], [7.405, 8.448, 8.276], [1.894, 10.032, 10.136], [0.814, 1.424, 7.341], [8.409, 8.034, 5.449], [5.873, 8.886, 7.888], [4.581, 5.249, 10.209], [0.693, 5.272, 7.025], [5.308, 10.377, 11.578], [5.58, 1.389, 12.128], [3.574, 0.929, 6.233], [9.287, 2.164, 8.824], [5.407, 2.864, 9.969], [3.861, 0.274, 7.708], [3.834, 9.897, 12.032], [2.281, 0.068, 5.72], [0.537, 9.54, 9.407], [0.308, 6.127, 17.09], [1.523, 5.313, 12.122], [3.029, 5.977, 12.169], [1.163, 6.816, 9.699], [9.138, 1.385, 10.249], [7.16, 5.151, 12.915], [2.328, 10.307, 11.673], [7.872, 6.982, 7.772], [10.147, 10.115, 5.67], [5.003, 0.852, 5.434], [6.45, 9.314, 12.068], [0.159, 8.047, 9.863], [0.218, 3.897, 7.69], [6.383, 2.475, 11.222], [2.173, 1.388, 11.909], [9.927, 5.966, 6.254], [1.153, 6.205, 8.253], [4.989, 7.611, 11.005], [7.592, 0.254, 5.444], [0.485, 7.106, 18.379], [3.555, 4.084, 8.198], [7.622, 1.561, 10.69], [9.89, 1.108, 16.931], [6.884, 3.822, 11.984], [1.127, 2.43, 11.304], [6.264, 4.364, 6.439], [3.853, 6.523, 10.836], [9.767, 10.424, 9.902], [0.703, 5.748, 10.819], [4.898, 4.13, 9.112], [10.062, 2.017, 11.446], [6.743, 2.852, 5.99], [3.355, 4.049, 6.572], [1.507, 3.733, 12.153], [0.94, 9.397, 7.822], [4.732, 4.597, 5.884], [8.635, 9.6, 5.972], [7.398, 8.238, 9.906], [4.357, 10.322, 22.715], [1.088, 2.268, 18.483], [3.145, 6.8, 18.872], [4.884, 5.044, 16.862], [5.465, 0.78, 16.506], [7.126, 1.575, 24.475], [1.828, 10.32, 22.509], [0.586, 3.322, 24.097], [7.126, 8.578, 24.487], [8.257, 1.618, 20.824], [7.126, 5.07, 24.481], [4.683, 5.076, 24.524], [4.338, 1.75, 19.261], [4.683, 8.57, 24.526], [4.362, 3.324, 22.71], [8.209, 8.54, 20.799], [8.62, 3.387, 19.091], [0.524, 10.235, 18.744], [5.742, 5.093, 20.641], [3.218, 3.475, 19.034], [5.831, 3.322, 24.104], [9.605, 10.321, 22.718], [4.495, 5.098, 19.054], [3.012, 8.492, 20.8], [6.921, 3.312, 20.44], [4.684, 1.574, 24.526], [7.077, 6.83, 22.526], [5.83, 10.322, 24.107], [8.234, 5.058, 20.885], [0.494, 8.488, 20.59], [9.698, 1.474, 19.133], [0.581, 6.822, 24.1], [1.72, 3.218, 20.333], [1.647, 10.225, 20.466], [0.424, 1.499, 20.736], [3.243, 8.572, 22.995], [5.826, 6.823, 24.107], [9.718, 6.517, 15.892], [5.129, 8.962, 17.122], [8.49, 8.574, 23.008], [0.353, 4.984, 20.184], [7.076, 10.324, 22.522], [6.932, 6.883, 20.398], [4.36, 6.824, 22.707], [9.938, 5.076, 24.528], [8.455, 10.374, 19.002], [1.879, 8.575, 24.473], [5.699, 3.324, 18.828], [9.606, 6.826, 22.714], [1.707, 6.83, 20.304], [6.952, 10.441, 20.348], [2.981, 1.621, 20.86], [3.246, 5.073, 22.992], [5.843, 11.006, 18.508], [2.877, 5.123, 20.843], [1.833, 3.325, 22.509], [5.72, 1.604, 20.782], [1.88, 5.069, 24.466], [4.302, 8.473, 19.033], [3.248, 1.572, 22.992], [8.494, 5.074, 23.007], [9.939, 1.574, 24.526], [9.609, 3.326, 22.714], [0.585, 10.32, 24.099], [8.493, 6.562, 19.009], [8.496, 1.573, 23.004], [1.879, 1.57, 24.463], [3.132, 10.362, 19.05], [1.787, 0.661, 17.332], [1.83, 6.829, 22.513], [9.937, 8.57, 24.531], [7.082, 3.328, 22.52], [7.312, 10.778, 15.991], [5.648, 6.861, 18.841], [5.717, 8.791, 20.394], [8.954, 10.371, 16.166], [4.407, 10.295, 15.052], [9.74, 6.398, 14.149], [8.7, 5.128, 13.509], [1.522, 0.316, 15.271], [5.661, 2.664, 15.677], [1.034, 8.151, 14.897], [1.287, 9.532, 12.623], [9.156, 7.708, 13.481], [9.578, 10.161, 14.508], [3.627, 4.318, 14.627], [2.572, 9.129, 16.882], [9.596, 8.598, 19.09], [5.127, 4.256, 15.406], [9.336, 5.018, 19.28], [3.926, 8.894, 15.897], [10.024, 4.804, 17.677], [2.622, 6.049, 14.842], [0.746, 9.651, 14.314], [3.644, 1.462, 17.211], [6.207, 5.118, 14.214], [3.941, 7.479, 14.947], [1.7, 5.694, 16.449]]}, "run_times": ["melt and quench of 2 cells with the learned potential PET-MAD, 64 runs (170 atoms): 3,135 to 6,532 s each on 4 vCPUs (AMD EPYC).", "r²SCAN relaxation, 127 runs (170 atoms): 95 to 1,466 s each on 16 vCPUs (AMD EPYC, Intel Xeon).", "HSE06 single point, 4 runs (170 atoms): 606 to 835 s each on 16 vCPUs (AMD EPYC)."]}